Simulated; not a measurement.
{"formula": "Li3EuMnN3", "space_group": "R-3", "property": "electric field gradients and quadrupole couplings", "method": {"name": "r²SCAN", "program": "dft", "known_error": "In our tests on 74 crystals, none a known magnet or with a U, 83 quadrupole couplings lay typically 10% from the measured ones, but small ones can be far off, and in four salts with nearly degenerate d orbitals Fe's Mössbauer splittings were mostly 1.6 to 3 times too large."}, "notes": ["The gradients are for atoms at rest. Vzz is the tensor's principal value of largest size. A coupling is the size of eQVzz/h, for the isotope's tabulated quadrupole moment Q (Stone, IAEA, INDC(NDS)-0833, 2021).", "Spin–orbit coupling is left out, which can move the gradients at and beside Eu. In our tests it moved some heavy elements' by next to nothing, and Bi's in Bi₂Se₃ by over half.", "We haven't compared a gradient at Eu with measurement, so the known error doesn't cover it.", "The remaining notes are on the crystal's structure and ground state.", "r²SCAN can make the volume of a compound of divalent Eu 5% too small.", "A non-collinear magnetic order, of which none was calculated, may be lower.", "r²SCAN puts europium's filled 4f states too high, so the real gap may be much wider than r²SCAN's.", "r²SCAN can choose the wrong magnetic order, or give one to a crystal that really has none."], "caution": "Some of these results are doubtful; see the notes after them.", "structure": {"cell": {"a": 5.762, "c": 18.718}, "sites": [["Li", "18f", 0.0261, 0.3924, 0.3693], ["Eu", "6c", 0, 0, 0.1611], ["Mn", "6c", 0, 0, 0.4356], ["N", "18f", 0.0058, 0.3012, 0.5883]], "relaxed_in": "r²SCAN", "starting_structure": "a calculated one from the Open Quantum Materials Database"}, "values": {"sites": {"Li": {"Vzz_1e21_V_per_m2": 0.106, "asymmetry": 0.84, "isotope": "7Li", "quadrupole_coupling_size_MHz": 0.103, "highest_NQR_line_MHz": 0.057}, "Eu": {"Vzz_1e21_V_per_m2": -9.15, "asymmetry": 0.0, "isotope": "151Eu", "quadrupole_coupling_size_MHz": 200, "highest_NQR_line_MHz": 59.9}, "Mn": {"Vzz_1e21_V_per_m2": 2.44, "asymmetry": 0.0, "Vzz_axis": "along c", "isotope": "55Mn", "quadrupole_coupling_size_MHz": 19.4, "highest_NQR_line_MHz": 5.83}, "N": {"Vzz_1e21_V_per_m2": -1.13, "asymmetry": 0.19, "isotope": "14N", "quadrupole_coupling_size_MHz": 0.558, "highest_NQR_line_MHz": 0.445}}}, "ground_state": {"method": "r²SCAN", "program": "dft", "energy_above_hull_meV_per_atom": 0, "magnetic_order": "ferrimagnetic"}, "notes_on_the_results": {"notes": ["By Löwdin's projections, Mn's d orbitals hold 5.47 electrons, and dxy + dx²−y² − (dxz + dyz)/2 − dz² is −0.31, with z along the axis of Vzz. These counts move charge from anions to cations, so they compare only between sites with like neighbours, and to about 0.03 electron. A positive imbalance makes Vzz more positive, but uneven p orbitals, which aren't counted, often outweigh it.", "The gradients are those of the magnetic state, whose order, uneven filling of the orbitals or slight distortion can give a site a gradient or an asymmetry that the structure's symmetry forbids. Where it makes a site's atoms differ, the largest is given. Vzz runs from −0.45 to +2.44 at Mn, from −0.10 to +0.11 at Li, from −9.15 to −8.40 at Eu and from −1.13 to −1.04 at N. An NQR line leaves out the hyperfine field of that order, which would split it.", "Where the asymmetry is near 1, Vzz's sign and axis say little.", "The remaining notes are on the crystal's structure and ground state.", "In its magnetic order, a distortion shifts atoms by up to 0.03 Å, which is averaged out in the structure that is given."]}, "run_times": {"this_property": ["r²SCAN single point with electric field gradients (16 atoms, 242 k-points, spin-polarised): 39 s on 16 vCPUs (Intel Xeon).", "r²SCAN single point (16 atoms, 242 k-points, spin-polarised): 52 s on 16 vCPUs (Intel Xeon).", "Together these used 24 vCPU-minutes."]}}